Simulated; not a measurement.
{"formula": "BaYAlTe4", "space_group": "P2_1/m", "property": "band gap", "method": {"name": "HSE06, without phonons or spin–orbit coupling, but for the values that name the coupling", "program": "dft", "known_error": "In our tests on 150 semiconductors to which it gave 1 to 4 eV, HSE06 missed the measured gap by 0.3 eV on average, and was up to about 1 eV too narrow in ionic ones."}, "notes": ["The change that spin–orbit coupling makes to the gap is from HSE06 made self-consistent with it.", "In our tests on 16 gaps under 4 eV, HSE06 with the coupling was 0.2 eV narrower than measured on average, and it can be 1 eV narrower in an ionic crystal.", "Coordinates of k are in the reciprocal axes of the conventional cell."], "values": {"band_gap_eV": 1.4, "gap_type": "indirect", "valence_top_at": "Γ", "conduction_bottom_at": "zone-boundary point k = (0.5, 0, 0)", "least_direct_gap_eV": 1.71, "least_direct_gap_at": "zone-boundary point k = (0.5, 0, 0)", "band_gap_with_spin_orbit_eV": 1.26, "least_direct_gap_with_spin_orbit_eV": 1.66}, "structure": {"cell": {"a": 7.229, "b": 7.581, "c": 9.169, "beta": 107.55}, "sites": [["Ba", "2e", 0.2245, 0.25, 0.0531], ["Y", "2e", 0.2327, 0.25, 0.5579], ["Al", "2e", 0.769, 0.25, 0.6752], ["Te", "2e", 0.5482, 0.25, 0.3995], ["Te", "2e", 0.5771, 0.25, 0.8703], ["Te", "4f", 0.0157, 0.5101, 0.7204]], "relaxed_in": "r²SCAN+rVV10", "starting_structure": "a calculated one from the Alexandria database"}, "ground_state": {"method": "r²SCAN+rVV10", "program": "dft", "energy_above_hull_meV_per_atom": 90, "band_gap_eV": 1.09, "band_gap_with_spin_orbit_eV": 0.97, "magnetic_order": "none"}, "run_times": {"this_property": ["HSE06 single point with band energies, 2 runs (14 atoms, 30 k-points): 17 s (bands at 1 k-point) and 24 s (bands at 3 k-points) on 32 vCPUs (AMD EPYC).", "HSE06 single point with band energies (14 atoms, 12 k-points, bands at 1 k-point): 14 s on 16 vCPUs (AMD EPYC).", "HSE06+SOC single point with band energies (14 atoms, 12 k-points, bands at 1 k-point): 72 s on 32 vCPUs (AMD EPYC).", "Together these used 64 vCPU-minutes."]}}